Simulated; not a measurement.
{"formula": "SrAu2GaSn", "space_group": "I-4m2", "property": "plasma frequency and Fermi velocity", "method": {"name": "r²SCAN", "program": "The DFT code and BoltzTraP2 26.3.1", "known_error": "In our tests on 28 metals, its plasma frequencies missed the measured ones by 13% in the median and were mostly too high, most of all in the magnets Fe and FeSn, at 1.7 and 2.6 times the measured."}, "notes": ["BoltzTraP2 interpolated the bands from 161 irreducible k-points. The sums over the Fermi surface are at 300 K, without spin–orbit coupling. The plasma frequency is Drude's, unscreened. All electrons are taken to have one mean free path λ, which isn't calculated. Correlations that make electrons heavier are left out."], "structure": {"cell": {"a": 4.48, "c": 11.719}, "sites": [["Sr", "2a", 0, 0, 0], ["Au", "4e", 0, 0, 0.3823], ["Ga", "2c", 0, 0.5, 0.25], ["Sn", "2d", 0, 0.5, 0.75]], "relaxed_in": "r²SCAN", "starting_structure": "a calculated one from the Alexandria database"}, "values": {"plasma_frequency_eV": 5.86, "rms_fermi_velocity_1e5_m_per_s": 8.84, "resistivity_times_mean_free_path_1e-16_ohm_m2": 13.1, "lowest_plasma_frequency_eV": 4.72, "highest_plasma_frequency_eV": 6.35, "resistivity_times_mean_free_path_along_best_axis_1e-16_ohm_m2": 10.9, "resistivity_times_mean_free_path_along_worst_axis_1e-16_ohm_m2": 21.6}, "ground_state": {"method": "r²SCAN", "program": "dft", "energy_above_hull_meV_per_atom": 53, "magnetic_order": "none"}, "notes_on_the_results": {"notes": ["The plasma frequency is 6.35 eV in the ab plane and 4.72 along c, with a root mean square of 5.86. On their own k-mesh, these sums have 0.39 states per eV and atom at the Fermi level.", "The resistivity times λ is 10.9 × 10⁻¹⁶ Ω m² in the ab plane and 21.6 along c, with a harmonic mean of 13.1.", "The remaining notes are on the crystal's structure and ground state.", "The crystal lies 53 meV per atom above another structure of this formula, one from OQMD in space group P4/nmm."]}, "run_times": {"this_property": ["r²SCAN single point with band energies, 3 runs (5 atoms, 400 k-points): from 37 s (bands at 87 k-points) to 56 s (bands at 320 k-points) on 4 vCPUs, summing to 2.4 min.", "BoltzTraP2, band interpolation and Boltzmann transport, 2 runs (5 atoms, 3 bands): 8 s (87 irreducible k-points) and 8 s (161 irreducible k-points) on 4 vCPUs (AMD EPYC).", "Together these used 11 vCPU-minutes."]}}